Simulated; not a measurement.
{"formula": "TlNpSbO6", "space_group": "Imma", "property": "relaxed structure and formation energy", "method": {"name": "r²SCAN+U (U = 1 eV on Np)", "program": "dft", "known_error": "On 18 oxides and halides of Np and Pu in our tests, each left out of the fit of its elements' energies, it missed measured formation enthalpies by 0.04 eV per atom on average, but, partly against estimated enthalpies, it put some halides 0.05 to 0.27 too low."}, "notes": ["A learned potential took the relaxation's first steps, and DFT finished it. No distortion of lower symmetry was looked for, except any that an order of spins or orbitals brings, so the crystal may be unstable against one.", "The values with spin–orbit coupling rest on a further run, with no atom moved and the spins started along c. All the others leave it out.", "The hull is built from a list of measured and predicted phases of these elements, in the same method. Most of those were relaxed by a learned potential and then loosely by DFT, which in a few left the potential's cell as it was.", "The energies of the metals with a U, and of O₂, F₂ and Cl₂, each have a shift that is fitted to measured formation enthalpies.", "A label such as O1 counts that element's sites, in the structure's order.", "The formation energy is relative to hcp Tl, Np's fitted energy, rhombohedral Sb and O₂'s fitted energy.", "Our list of phases has no other structure of this formula, so none was compared.", "The moments on neptunium are the spins alone, without the orbital moment, which opposes the spin and is usually as large or larger. The real moments on neptunium, and their order, may be quite different, or they may vanish.", "Neptunium has no stable isotope, so this crystal is radioactive.", "The formation energy isn't corrected for spin–orbit coupling.", "In our tests on NpO₂ and PuO₂, the gap in r²SCAN+U was 0.9 to 1.4 eV too narrow (against the measured gaps in McCleskey et al., J. Appl. Phys. 113, 013515, 2013).", "With spin–orbit coupling a gap in r²SCAN+U is usually too narrow, so it needn't be nearer the real one than the gap without.", "r²SCAN+U can choose the wrong magnetic order, or give one to a crystal that really has none."], "caution": "Some of these results are doubtful; see the notes after them.", "structure": {"cell": {"a": 7.317, "b": 7.823, "c": 10.697}, "sites": [["Tl", "4e", 0, 0.25, 0.5657], ["Np", "4a", 0, 0, 0], ["Sb", "4c", 0.25, 0.25, 0.25], ["O", "4e", 0, 0.25, 0.3172], ["O", "4e", 0, 0.25, 0.9338], ["O", "16j", 0.1984, 0.07, 0.1242]], "relaxed_in": "r²SCAN+U (U = 1 eV on Np)", "before_relaxation": {"source": "a calculated one from the Alexandria database", "space_group": "Imma", "cell": {"a": 7.402, "b": 7.897, "c": 10.83}, "sites": [["Tl", "4e", 0, 0.25, 0.5699], ["Np", "4a", 0, 0, 0], ["Sb", "4c", 0.25, 0.25, 0.25], ["O", "4e", 0, 0.25, 0.3202], ["O", "4e", 0, 0.25, 0.9357], ["O", "16j", 0.196, 0.069, 0.1245]]}}, "values": {"formation_energy_eV_per_atom": -2.075, "energy_above_hull_meV_per_atom": 43, "band_gap_eV": 1.96, "gap_is_direct": false, "least_direct_gap_eV": 2.0, "density_g_per_cm3": 7.15, "volume_Å3_per_atom": 17.01, "magnetic_order": "antiferromagnetic", "kind_of_order_is_decided_in_this_method": true, "net_moment_μB_per_formula_unit": 0.0, "band_gap_with_spin_orbit_eV": 1.8, "dimensions_of_bonding": 3, "is_polar": false, "nearest_neighbours_Å": {"Sb–O": 1.97, "Np–O": 2.04, "Tl–O": 2.66}, "neighbours": {"Tl": "1 O at 2.66 Å [8 more O at 3.31 to 3.40 Å]", "Np": "6 O (4 at 2.04 and 2 at 2.08 Å) [NpO₆ octahedron]", "Sb": "6 O (2 at 1.97 and 4 at 1.98 Å) [SbO₆ octahedron, angles 86 to 94°]", "O1": "2 Sb at 1.97 Å (137° apart) and 1 Tl at 2.66 Å", "O2": "2 Np at 2.08 Å (140° apart)", "O3": "1 Sb at 1.98 Å and 1 Np at 2.04 Å"}, "shortest_distances_of_other_pairs_Å": {"Sb–Sb": 3.66, "Np–Sb": 3.78, "Tl–Sb": 3.84, "Np–Np": 3.91}, "lowest_mixture_of_other_formulas": [{"formula": "Np2O5", "space_group": "C2/c", "share_of_atoms": 0.389, "formation_energy_eV_per_atom": -3.232, "structure_is_from": "the Materials Project"}, {"formula": "TlSbO4", "space_group": "P2_1/c", "share_of_atoms": 0.333, "formation_energy_eV_per_atom": -1.344, "structure_is_by_analogy": true}, {"formula": "TlSbO3", "space_group": "R-3", "share_of_atoms": 0.278, "formation_energy_eV_per_atom": -1.485, "structure_is_from": "the Materials Project"}], "energy_above_that_mixture_meV_per_atom": 43}, "notes_on_the_results": {"notes": ["Through its 6 O, Np shares corners with 2 Np (Np–O–Np 140°) and 4 Sb. Through its 6 O, Sb shares corners with 4 Np and 2 Sb (Sb–O–Sb 137°). That count leaves out Tl.", "Occupations of the f shells' natural orbitals, out of 1 for each spin, with U = 1 eV on Np: Np, majority 1.00, 0.38, 0.36, 0.31, 0.15, 0.13 × 2 and minority 0.28, 0.26, 0.21, 0.14, 0.13 × 2, 0.00. These 5f orbitals are found without spin–orbit coupling, which would mix them, so the real states are combinations of them.", "The electrons with a U may settle in several states, and this is the lowest that a search found in this cell.", "The band gap is indirect, from the zone-boundary point k = (0, 0.5, 0.5) to the zone-boundary point k = (0, 0, 1). The least direct gap lies at the zone-boundary point k = (0, 0, 1). Here k is in the reciprocal axes of the conventional cell."]}, "run_times": {"relaxation_and_ground_state": ["The learned potential PET-OMat, first guess at the structure, which DFT may not use (18 atoms): 13 s on 4 vCPUs (AMD EPYC).", "r²SCAN+U single point, 11 runs: from 14 s (18 atoms, 3×3×3 k-mesh, light settings) to 76 s (18 atoms, 45 k-points, spin-polarised) on 4 vCPUs (Intel Xeon), summing to 9.1 min.", "r²SCAN+U single point, 5 runs (spin-polarised): from 24 s (36 atoms, 16 k-points, light settings) to 44 s (18 atoms, 45 k-points) on 16 vCPUs (Intel Xeon), summing to 2.9 min.", "r²SCAN+U search for the lowest filling of the orbitals, 2 runs (18 atoms, 2×2×2 k-mesh, spin-polarised, light settings): 49 s to 3.0 min each on 4 vCPUs (Intel Xeon).", "r²SCAN+U relaxation, 3 runs (18 atoms, spin-polarised): from 58 s (5×5×5 k-mesh, 2 steps) to 2.2 min (5×5×5 k-mesh, 3 steps) on 16 vCPUs (Intel Xeon), summing to 4.9 min.", "r²SCAN+U single point with band energies, 3 runs (18 atoms, spin-polarised): from 21 s (3×3×3 k-mesh, bands at 12 k-points) to 82 s (5×5×5 k-mesh, bands at 80 k-points) on 16 vCPUs (Intel Xeon), summing to 2.7 min.", "r²SCAN+U+SOC single point with band energies, 2 runs (18 atoms, 3×3×3 k-mesh): 1.7 min (bands at 12 k-points) and 7.5 min (with a search for the band edges over many further k-points) on 16 vCPUs (Intel Xeon).", "Together these used 6.1 vCPU-hours."]}}